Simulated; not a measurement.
{"fragment": "cyclo[C(C)CHCHCHCH]", "formula": "C6H4", "face": "HfSi(210)", "about": "Part of a network of reactions for the thermal atomic layer deposition of HfSi on itself. The slab was cut from the crystal at rev-vdW-DF2's lattice (a = 6.878, b = 3.778, c = 5.234 Å), and is 6.0 Å thick, with its lowest 42% of atoms held and Si outermost. In rev-vdW-DF2 it had the lowest surface energy of 39 endings of 9 low-index faces that aren't polar, each in its smallest cell, at chemical potentials midway between those of the film's equilibria with its two neighbouring solids. In rev-vdW-DF2's tests of this slab with Cl, CO and an adatom, a finer k-mesh than the energies' moved an energy of adsorption by up to 0.004 eV (0.2%), a wider cell (where the site was the same) by 0.009 eV (0.5%), and more held layers by 0.07 eV (4.1%), where the percentages are of those energies' mean size.", "method": "Plane-wave PAW DFT. rev-vdW-DF2 made the structures and vibrations, from starts that learned potentials proposed, and r²SCAN+rVV10, optB88-vdW and RPBE are single points on those structures. optB88-vdW is close kin to rev-vdW-DF2, so their agreement shows little, and RPBE has no dispersion, so it binds large fragments too weakly. A star marks what is adsorbed. Each fragment is alone in its cell on a clean face, where a film that grows is crowded and rough. Energies are electronic, with no zero-point energy unless they say so. The slab is Hf24Si24, with its lowest 20 atoms held, in a cell of 1.07 nm² by 22.5 Å, with a dipole correction. Its k-mesh is 2×2 shifted for structures and 3×3 for energies, which are extrapolated from a Gaussian smearing of 0.2 eV. Each energy had a search for lower electronic states. rev-vdW-DF2's also tested for a magnet, and the other methods have spin only where it found one. Free molecules and solids were relaxed in rev-vdW-DF2 too, in cells and meshes of their own, and each method has one cutoff for them and the slab. Atoms count as bonded within 1.22 times the sum of their covalent radii plus 0.1 Å, and hollows of different stacking aren't told apart. Wavenumbers are with the slab held still, so by the reduced mass the stretch of a bond to one of its atoms is too low, by up to about half where that atom is much the lighter.", "search": "The learned potential PET-MAD relaxed 112 starts, which were made by docking it at random sites. It then tried 96 changes to the lowest. Another learned potential relaxed 144 more starts. DFT relaxed 5 of the proposed structures.", "known_errors": ["Against 9 binding energies of H, O and small molecules on Ru, Rh and Ir, derived from measurements, the mean absolute error was 0.33 eV (29% of the mean size) in rev-vdW-DF2, 0.49 (43%) in r²SCAN+rVV10, 0.33 (29%) in optB88-vdW and 0.29 (25%) in RPBE. In rev-vdW-DF2, all of them were too strong. RPBE's error is mostly that of NH₃ and two alkanes, which it binds too weakly or not at all. In rev-vdW-DF2, 7 differences between them of over 0.2 eV (0.61 on average) were 25% off, and 100% had the right sign. So rev-vdW-DF2 missed our pass mark (0.2 eV and 25%, with differences under 50% off and 85% right in sign). Trends between faces are barely tested. No measured case had a halogen, a precursor or a large ligand, or was on Mo or a compound.", "A random 75 early fragments were searched again, about three times as hard and from another seed. In rev-vdW-DF2 that found a state over 0.1 eV lower (3% of a mean formation energy) in 6 of them, by at most 0.8 eV. The larger ones among them had had about 50 to 65 starts on PET-MAD, where later ones have 112."], "formation_energy_eV": {"reaction": "6 CH4(g) → cyclo[C(C)CHCHCHCH]* + 10 H2(g)", "rev-vdW-DF2": 6.48, "r²SCAN+rVV10": 7.44, "optB88-vdW": 6.45, "RPBE": 8.38, "range": "1.93 eV, 27% of their mean size (0.99 eV without RPBE)", "signs": "agree"}, "in_rev-vdW-DF2": {"bonded": "C to 2 Hf and 1 Si; C to 1 Hf (×5)", "bonds_to_the_slab_Å": {"C1–Si(s)": [1.89], "C1–Hf(s)": [2.17, 2.48], "C2–Hf(s)": [2.31], "C3–Hf(s)": [2.5], "C5–Hf(s)": [2.67], "C7–Hf(s)": [2.63], "C9–Hf(s)": [2.45]}, "own_bonds_Å": {"C1–C2": 1.43, "C2–C3": 1.45, "C3–C5": 1.4, "C5–C7": 1.43, "C2–C9": 1.46, "C7–C9": 1.41}, "bader_charge_e": -1.74, "bader_charges_e": {"C1": -1.27, "C2": -0.12, "C3": -0.15, "C5": -0.11, "C7": -0.12, "C9": -0.19}, "work_function_eV": {"clean": 4.4, "with_it": 4.18}, "d_band_centre_of_the_bonded_atoms_when_clean_eV": 1.42, "largest_move_of_a_slab_atom_Å": 0.47, "wavenumbers_cm-1": "96 164 195 209 312 368 438 565 608 694 751 769 803 819 839 893 920 1035 1044 1056 1167 1276 1278 1353 1396 1427 3116 3124 3138 3145", "poses_and_their_eV_above_it_on_the_structures_mesh": [["C to 2 Hf and 1 Si; C to 1 Hf (×5)", 0.0], ["C to 2 Hf and 1 Si; C to 1 Hf (×5)", 0.02], ["C to 2 Hf and 1 Si; C to 1 Hf (×5)", 0.17], ["C to 2 Hf and 1 Si; C to 1 Hf (×2)", 0.22], ["C to 2 Hf and 1 Si; C to 1 Hf (×2)", 0.4]], "structure_Å": "C1 0.00 0.00 0.89; C2 -1.00 0.06 1.91; C3 -1.88 -1.07 2.16; H4 -1.59 -2.11 2.07; C5 -3.16 -0.58 2.45; H6 -4.05 -1.18 2.63; C7 -3.12 0.84 2.44; H8 -3.96 1.50 2.65; C9 -1.80 1.25 2.16; H10 -1.42 2.27 2.18; Hf(s) 0.76 -1.17 -0.78; Hf(s) -2.32 0.17 0.03; Si(s) 0.18 1.64 -0.03"}, "run_times": ["a search for a fragment's poses with the learned potential PET-MAD (58 atoms): 277 s on 16 vCPUs (AMD EPYC).", "relaxations with a learned potential, and not DFT (58 atoms): 25 s on one shared H100.", "rev-vdW-DF2 relaxation of a slab, 6 runs (48 to 58 atoms): 69 to 197 s each on 16 vCPUs (AMD EPYC, Intel Xeon).", "rev-vdW-DF2 single point on a slab, with a search for lower electronic states, 3 runs (48 to 58 atoms): 25 to 248 s each on 16 vCPUs (AMD EPYC, Intel Xeon).", "r²SCAN+rVV10 single point on a slab, with a search for lower electronic states, 2 runs (48 to 58 atoms): 90 to 333 s each on 16 vCPUs (AMD EPYC, Intel Xeon).", "optB88-vdW single point on a slab, with a search for lower electronic states, 2 runs (48 to 58 atoms): 50 to 136 s each on 16 vCPUs (AMD EPYC, Intel Xeon).", "RPBE single point on a slab, with a search for lower electronic states, 2 runs (48 to 58 atoms): 24 to 37 s each on 16 vCPUs (AMD EPYC).", "rev-vdW-DF2 force constants of an adsorbate by finite differences in the DFT code, 2 runs (58 atoms): 489 to 1,056 s each on 16 vCPUs (AMD EPYC, Intel Xeon)."]}